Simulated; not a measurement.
{"formula": "K4P4O12·2H2O", "space_group": "P-1", "property": "a calculation that gave no result", "of": {"calculation": "Bader's analysis"}, "method": {"name": "Bader's analysis, for the crystal as relaxed in r²SCAN", "program": "dft"}, "notes": ["The remaining notes are on the crystal's structure and ground state.", "The gap in r²SCAN is typically 20 to 30% too narrow, by our tests."], "structure": {"cell": {"a": 8.131, "b": 8.205, "c": 11.18, "alpha": 82.37, "beta": 84.29, "gamma": 88.85}, "sites": [["K", "2i", 0.1137, 0.202, 0.0701], ["K", "2i", 0.2139, 0.3762, 0.4258], ["K", "2i", 0.253, 0.7939, 0.552], ["K", "2i", 0.3195, 0.7184, 0.0476], ["H", "2i", 0.236, 0.0133, 0.3196], ["H", "2i", 0.4036, 0.0544, 0.3579], ["H", "2i", 0.4313, 0.3818, 0.1663], ["H", "2i", 0.48, 0.2011, 0.1826], ["P", "2i", 0.0209, 0.7859, 0.2825], ["P", "2i", 0.1254, 0.504, 0.7965], ["P", "2i", 0.2827, 0.0441, 0.7857], ["P", "2i", 0.4419, 0.3605, 0.6979], ["O", "2i", 0.0236, 0.3311, 0.8153], ["O", "2i", 0.0242, 0.6385, 0.7373], ["O", "2i", 0.0509, 0.6879, 0.3999], ["O", "2i", 0.1477, 0.902, 0.2165], ["O", "2i", 0.1517, 0.1158, 0.6923], ["O", "2i", 0.1875, 0.5155, 0.9152], ["O", "2i", 0.1989, 0.9845, 0.9072], ["O", "2i", 0.2727, 0.4696, 0.6934], ["O", "2i", 0.2856, 0.0613, 0.383], ["O", "2i", 0.3847, 0.2069, 0.7998], ["O", "2i", 0.3926, 0.9294, 0.7212], ["O", "2i", 0.4226, 0.2816, 0.1289], ["O", "2i", 0.4313, 0.5505, 0.249], ["O", "2i", 0.4776, 0.3088, 0.576]], "relaxed_in": "r²SCAN", "starting_structure": "a measured one from the Crystallography Open Database"}, "ground_state": {"method": "r²SCAN", "program": "dft", "energy_above_hull_meV_per_atom": 30, "magnetic_order": "none"}, "notes_on_the_results": {"notes": ["The DFT code has no result, since this run didn't finish."]}, "run_times": {"this_calculation": ["r²SCAN single point with Bader charges, stopped by an error, 3 runs (52 atoms, 60 k-points): 2.3 to 4.8 min each on 16 vCPUs (AMD EPYC), summing to 9.8 min."]}}